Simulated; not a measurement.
{"formula": "CrRh3Pt2", "space_group": "Cmmm", "property": "electric field gradients and quadrupole couplings", "method": {"name": "r²SCAN", "program": "dft", "known_error": "These runs use the DFT code's usual PAW data, as the ground state did."}, "notes": ["The gradients are for atoms at rest. Vzz is the tensor's principal value of largest size. A coupling is the size of eQVzz/h, for the isotope's tabulated quadrupole moment Q (Stone, IAEA, INDC(NDS)-0833, 2021). A site's number counts its element's sites in the structure's order.", "Spin–orbit coupling is left out, which can move the gradients at and beside Pt. In our tests it moved some heavy elements' by next to nothing, and Bi's in Bi₂Se₃ by over half.", "The gradients are those of the magnetic state, whose order, uneven filling of the orbitals or slight distortion can give a site a gradient or an asymmetry that the structure's symmetry forbids. Where it makes a site's atoms differ, the largest is given. An NQR line leaves out the hyperfine field of that order, which would split it.", "The remaining notes are on the crystal's structure and ground state.", "r²SCAN puts the magnetic metals Cr, Fe and Co too low in energy beside many of their compounds, so one that has been made can seem unstable, most of all where that element is among its competing phases.", "r²SCAN can give a metal moments that are too large, or that the real one lacks, and can choose the wrong order."], "caution": "Some of these results are doubtful; see the notes after them.", "values": {"sites": {"Cr": {"Vzz_1e21_V_per_m2": -0.79, "asymmetry": 0.53, "isotope": "53Cr", "quadrupole_coupling_size_MHz": 2.86, "highest_NQR_line_MHz": 1.5}, "Rh1": {"Vzz_1e21_V_per_m2": null}, "Rh2": {"Vzz_1e21_V_per_m2": null}, "Pt1": {"Vzz_1e21_V_per_m2": -7.78, "asymmetry": 0.38, "Vzz_axis": "along c"}, "Pt2": {"Vzz_1e21_V_per_m2": 3.7, "asymmetry": 0.36, "Vzz_axis": "along c"}, "Pt3": {"Vzz_1e21_V_per_m2": 2.75, "asymmetry": 0.62, "Vzz_axis": "along c"}}}, "structure": {"cell": {"a": 3.836, "b": 11.507, "c": 7.674}, "sites": [["Cr", "4i", 0, 0.1656, 0], ["Rh", "4k", 0, 0, 0.2437], ["Rh", "8n", 0, 0.3304, 0.2374], ["Pt", "2b", 0.5, 0, 0], ["Pt", "2c", 0.5, 0, 0.5], ["Pt", "4j", 0, 0.1678, 0.5]], "relaxed_in": "r²SCAN", "starting_structure": "a calculated one from the Alexandria database"}, "ground_state": {"method": "r²SCAN", "program": "dft", "energy_above_hull_meV_per_atom": 68, "magnetic_order": "antiferromagnetic"}, "notes_on_the_results": {"notes": ["In 10²¹ V/m², Vzz comes out as +0.5 (asymmetry 0.81) at Rh1 and −0.46 (asymmetry 0.11) at Rh2. That isn't given as a value, since it changes much with the k-points.", "At Pt2, a coarser mesh of k-points changes the gradient by 19%.", "At Pt3, a coarser mesh of k-points changes the gradient by 23%.", "By Löwdin's projections in the DFT code, Pt1's d orbitals hold 8.81 electrons, and dxy + dx²−y² − (dxz + dyz)/2 − dz² is +0.01, with z along the axis of Vzz; Pt2's d orbitals hold 8.91 electrons, and dxy + dx²−y² − (dxz + dyz)/2 − dz² is −0.04, with z along the axis of Vzz; Pt3's d orbitals hold 8.91 electrons, and dxy + dx²−y² − (dxz + dyz)/2 − dz² is −0.04, with z along the axis of Vzz. These counts move charge from anions to cations, so they compare only between sites with like neighbours, and to about 0.03 electron. A positive imbalance makes Vzz more positive, but uneven p orbitals, which aren't counted, often outweigh it.", "The gradient at Pt1, Pt2 and Pt3 is what is left of large parts that cancel.", "At Cr, a coarser mesh of k-points may change the gradient by up to a quarter, or by 0.04 × 10²¹ V/m² where it is small.", "We haven't compared a gradient at Pt1, Pt2 and Pt3 with measurement, so the known error doesn't cover it.", "Where the asymmetry is near 1, Vzz's sign and axis say little."]}, "run_times": {"this_property": ["r²SCAN single point with electric field gradients (24 atoms, 576 k-points, spin-polarised): 5.8 min on 16 vCPUs (Intel Xeon).", "r²SCAN single point with electric field gradients on a coarser k-mesh as a check (24 atoms, 324 k-points, spin-polarised): 3.7 min on 16 vCPUs (Intel Xeon).", "r²SCAN single point (24 atoms, 324 k-points, spin-polarised): 2.1 min on 16 vCPUs (Intel Xeon).", "Together these used 3.1 vCPU-hours."]}}